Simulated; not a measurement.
{"formula": "C7H14ClN10NdO6", "space_group": "P-1", "property": "point defect", "of": {"defect": "H vacancy", "site": ["H", "2i", 0.4773, 0.3448, 0.7399]}, "method": {"name": "HSE06 supercell at one k-point, with the atoms held where r²SCAN+rVV10 left them after a search in PBEsol, and corrected for its size", "program": "VASP 6.6.1, with our DFT code for the band gap and the permittivities, and pydefect 0.10.1 for the correction"}, "notes": ["Only the nearest neighbours are listed, so longer bonds may be left out.", "The remaining notes are on the crystal's structure and ground state.", "Nd is calculated as trivalent, with its 4f electrons held in the core, so their moment and levels are left out. Its PAW file is pslibrary's, regenerated with an added f projector that was set by agreement with VASP.", "The gap in r²SCAN+rVV10 is usually too narrow, but the 4f levels that are left out, above all Pr's and Tb's, can really lie inside a wide gap, and make the real one narrower still."], "caution": "Some of these results are doubtful; see the notes after them.", "structure": {"cell": {"a": 8.862, "b": 10.005, "c": 9.76, "alpha": 65.53, "beta": 71.71, "gamma": 85.7}, "sites": [["Nd", "2i", 0.1107, 0.0616, 0.1723], ["C", "2i", 0.0838, 0.7952, 0.5473], ["C", "2i", 0.1251, 0.7755, 0.0349], ["C", "2i", 0.1676, 0.6658, 0.6383], ["C", "2i", 0.2425, 0.6685, 0.0993], ["C", "2i", 0.2985, 0.0325, 0.588], ["C", "2i", 0.3255, 0.5613, 0.4443], ["C", "2i", 0.373, 0.5511, 0.9092], ["O", "2i", -0.0128, 0.8549, 0.626], ["O", "2i", 0.0762, 0.7643, 0.9325], ["O", "2i", 0.0851, 0.8703, 0.0907], ["O", "2i", 0.1222, 0.8346, 0.4005], ["O", "2i", 0.1629, 0.0695, 0.69], ["O", "2i", 0.2748, 0.1346, 0.8924], ["N", "2i", 0.1149, 0.4321, 0.6356], ["N", "2i", 0.19, 0.4206, 0.1313], ["N", "2i", 0.1807, 0.3612, 0.551], ["N", "2i", 0.2052, 0.559, 0.5712], ["N", "2i", 0.2401, 0.3437, 0.0503], ["N", "2i", 0.2726, 0.5523, 0.0453], ["N", "2i", 0.3107, 0.4358, 0.4312], ["N", "2i", 0.3542, 0.4189, 0.9115], ["N", "2i", 0.4419, 0.6683, 0.3542], ["N", "2i", 0.4697, 0.6647, 0.7911], ["H", "2i", 0.0942, 0.6103, 0.7609], ["H", "2i", 0.1506, 0.1773, 0.6327], ["H", "2i", 0.1925, 0.6179, 0.2276], ["H", "2i", 0.2238, 0.1088, 0.8299], ["H", "2i", 0.279, 0.7089, 0.6357], ["H", "2i", 0.2736, 0.0405, 0.4823], ["H", "2i", 0.3547, 0.7294, 0.0674], ["H", "2i", 0.3249, 0.9206, 0.6548], ["H", "2i", 0.3723, 0.0816, 0.8862], ["H", "2i", 0.4013, 0.1066, 0.5539], ["H", "2i", 0.4117, 0.7731, 0.3341], ["H", "2i", 0.4435, 0.3618, 0.2907], ["H", "2i", 0.4978, 0.7485, 0.8139], ["H", "2i", 0.4773, 0.3448, 0.7399], ["Cl", "2i", 0.4305, 0.043, 0.177]], "relaxed_in": "r²SCAN+rVV10", "starting_structure": "a measured one from the Crystallography Open Database"}, "values": {"host_band_gap_eV": 5.33, "stable_charges": [0, -1], "transition_levels": [{"charges": "0/-1", "above_valence_band_eV": 2.05, "below_conduction_band_eV": 3.28}]}, "ground_state": {"method": "r²SCAN+rVV10", "program": "our DFT code", "energy_above_hull_meV_per_atom": 209, "magnetic_order_without_4f_moments": "none"}, "notes_on_the_results": {"notes": ["Charges from +3 to −1 were calculated, in a supercell of 78 atoms whose images lie 8.9 Å apart. There, at one mean-value k-point, away from Γ, VASP relaxed 13 defect structures with PBEsol, and then, with r²SCAN+rVV10, the best at each charge that the defect held. A relaxation stops, often at its first step in the second functional, once it is predicted to gain under 4 meV more in the first or 8 meV in the second, and that gain is counted. One that runs out of steps may have up to 50 meV left. The size correction (after Kumagai and Oba) uses a static permittivity of 4.1 to 5.4 by axis. Of two sites it is on the one that is lowest at a charge of +1, by 0.00 eV in PBEsol. Its other charges were started only there, and on another site its levels may differ. Of the 14 sites that H has, only three were calculated.", "VASP then ran HSE06 on three of the defect's structures and on the perfect cell, with the atoms held. Those are the states that were stable in r²SCAN or might become so, and the hybrid hasn't tested any other charge. The valence-band top is the perfect cell's highest level, moved by r²SCAN's step from its k-point to the true top, and the gap of 5.3 eV is HSE06's by our DFT code. The 4f electrons of Nd are held in the core, so any band edge, level or trapping that they would bring is left out.", "As the Fermi level rises through the gap, the defect's charge goes from 0 to −1. (0/−1) lies 2.05 eV above the valence-band top and 3.28 eV below the conduction-band bottom. No positive state was found to be stable in the gap (though the crossing (+1/0) lies only 0.38 eV inside the valence band).", "Counting from the valence-band top, the study from r²SCAN+rVV10's energies, in the same gap, has (+1/0) at 0.02 eV; (0/−1) at 2.05 eV. Not all of that study's levels are settled.", "At a charge of 0, with one unpaired electron and 46% of the atoms' spin on one N, one H atom nearby moves 1.5 Å, to lie between two empty sites, and then has 1 O at 0.98 Å. At a charge of −1, one H atom nearby moves 1.5 Å, to lie between two empty sites, and then has 1 O at 1.01 Å.", "At a charge of +1, HSE06 leaves a force of 0.9 eV/Å, net of any in the perfect cell, on an atom of a localised state that misses being stable by 0.38 eV, so that state might gain up to some tenths of an eV by relaxing.", "It didn't settle on every site, so a lower one may have been missed.", "HSE06 often makes so wide a gap too narrow, by a few tenths of an eV or, in the widest, by over 2 eV, so levels may lie further from one edge or both than is given, and one just inside the true gap may be missed."], "on_the_method": {"known_error": "This sort of defect wasn't checked systematically, but donors' levels deeper than 0.1 eV were 0.3 eV from measured ones on average, and anion vacancies' 0.5 eV."}}, "run_times": {"this_property": ["Our DFT code, r²SCAN single point, 2 runs (78 atoms): 15 s (18 k-points) and 33 s (60 k-points) on 16 vCPUs (AMD EPYC).", "Our DFT code, r²SCAN single point with band energies, 3 runs (78 atoms): from 20 s (36 k-points, bands at 4 k-points) to 37 s (18 k-points, bands at 53 k-points) on 16 vCPUs (AMD EPYC), summing to 87 s.", "Our DFT code, HSE06 single point with band energies (78 atoms, 8 k-points, bands at 3 k-points): 4.0 min on 32 vCPUs (AMD EPYC).", "Our DFT code, r²SCAN DFPT Γ-point phonons, permittivity and Born charges with their ground state (78 atoms, 18 k-points): 2.8 h on 16 vCPUs (AMD EPYC).", "pydefect, finite-size charge corrections, 15 runs: 2 to 4 s each on 4 vCPUs (AMD EPYC), summing to 43 s.", "Its runs, timed or not, include those on the perfect crystal, and the semilocal search for the defect's structures."]}}